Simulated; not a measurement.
{"formula": "Ba4GdMn3O12", "space_group": "R-3m", "property": "magnetic ground state among collinear orders", "method": {"name": "r²SCAN+U (U = 1.7 eV on Mn)", "program": "dft", "known_error": "On oxides and halides with a U in our tests, it told rightly whether a magnet has a net moment or is an antiferromagnet in 158 of 184, missed measured ordered moments by 0.3 μB on average, and gave an order to 10 of 11 that really have none. Its competing phases and elements may have used any of our builds. Put on one zero, their energies agreed within 0.13 meV per atom in nine of ten, but about one magnetic run in fifty ended in another state."}, "notes": ["The moments are spins alone, and a site's is that within a sphere whose radius is about 0.4 of its atom's shortest bond.", "A label such as Mn1 counts that element's sites, in the structure's order.", "The polarisation is averaged over about 0.1 eV."], "caution": "Some of these results are doubtful; see the notes after them.", "values": {"magnetic_order": "ferrimagnetic", "kind_of_order_is_decided_in_this_method": false, "net_moment_μB_per_formula_unit": 9.0, "magnetisation_T": 0.37, "site_moments_μB": {"Gd": 6.75, "Mn1": -2.53, "Mn2": 2.45, "O1": -0.07, "O2": -0.06}, "spin_polarisation_at_fermi_level_percent": 97, "whole_band_gap_of_the_insulating_spin_eV": 3.1, "list_of_orders": [{"order": "the ground state's order (spins opposed in all of the Mn1–Mn2 pairs at 2.55 Å, none of the Mn2–Mn2 pairs at 5.60 Å and none of the Gd–Mn2 pairs at 4.04 Å)", "energy_meV_per_magnetic_atom": -3.1}, {"order": "parallel spins", "energy_meV_per_magnetic_atom": 0}, {"order": "spins opposed in all of the Mn1–Mn2 pairs at 2.55 Å, 2/3 of the Mn2–Mn2 pairs at 5.60 Å and 1/3 of the Gd–Mn2 pairs at 4.04 Å", "energy_meV_per_magnetic_atom": 3.6}, {"order": "Gd opposed to Mn (spins opposed in none of the Mn1–Mn2 pairs at 2.55 Å, none of the Mn2–Mn2 pairs at 5.60 Å and all of the Gd–Mn2 pairs at 4.04 Å)", "energy_meV_per_magnetic_atom": 20}]}, "structure": {"cell": {"a": 5.822, "c": 28.651}, "sites": [["Ba", "6c", 0, 0, 0.1304], ["Ba", "6c", 0, 0, 0.2821], ["Gd", "3a", 0, 0, 0], ["Mn", "3b", 0, 0, 0.5], ["Mn", "6c", 0, 0, 0.4118], ["O", "18h", 0.1461, 0.8539, 0.4582], ["O", "18h", 0.1551, 0.8449, 0.6211]], "relaxed_in": "r²SCAN+U (U = 1.7 eV on Mn)", "starting_structure": "a guess, made by putting other elements into another crystal's structure, and relaxing or resizing it with learned potentials"}, "ground_state": {"method": "r²SCAN+U", "program": "dft", "energy_above_hull_meV_per_atom": 15}, "notes_on_the_results": {"notes": ["By their coarse meshes of k-points, the list's energies can be several meV off.", "The magnetic order is undecided, since the lowest states are too close to rank with confidence. One of them has opposed spins and no net moment, and the values are for another. Mn spins are opposed in all of the Mn1–Mn2 pairs at 2.53 Å.", "This is the lowest state found from 23 collinear starts. The list's distances and energies, per Gd or Mn atom, are from rougher runs with fewer k-points, on the structure relaxed from parallel spins. With the two compared states relaxed and with the full k-points, this state lies 5.1 meV per Gd or Mn atom below parallel spins. The list leaves out further states, from +4.7 up.", "The electrons with a U may settle in several states, and this is the lowest that a search found in this cell.", "The ground state's Fermi level lies about 0.3 eV below a gap of about 2.5 eV, with 1 hole between them for every 20 atoms. A functional without exact exchange, or a high symmetry, can spread out a carrier that the real crystal traps. It is a half-metal, with its gap in the minority spin.", "The crystal comes out as a metal with its U, which suits insulators: a U favours moments, and an order of charges or orbitals that would open a gap can be missed."]}}